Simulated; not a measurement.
{"formula": "Cs2SnI6", "space_group": "Fm-3m", "property": "the optical frequencies, with the atoms that move in each", "method": {"name": "lattice dynamics at Γ, starting from the crystal as relaxed in SCAN", "program": "VASP 6.6.1", "run_in": "SCAN", "as_run": ["VASP calculated the vibrations at Γ from displacements in SCAN, for the relaxed crystal."], "in_general": "The harmonic frequencies at the zone centre of the primitive cell are calculated in the ground state's own method and magnetic order, for a metal or an insulator. They leave out the longitudinal shift, anharmonicity and the rest of the zone, so they can't show that a crystal is stable. Against 15 or more crystals' measurements, r²SCAN's and HSE06's highest frequency was typically 2 or 3% off, more if soft. Our DFT code gives the force constants, or VASP the forces on displaced atoms, from which our own scripts take them. The scripts impose the crystal's symmetry and the acoustic sum rule, and find the modes."}, "notes": ["VASP calculated the vibrations at Γ from displacements in SCAN, for the relaxed crystal."], "caution": "Some of these results are doubtful; see the notes after them.", "structure": {"cell": {"a": 11.775}, "sites": [["Cs", "8c", 0.25, 0.25, 0.25], ["Sn", "4a", 0, 0, 0], ["I", "24e", 0.2448, 0, 0]], "relaxed_in": "SCAN", "starting_structure": "a measured one from the Crystallography Open Database"}, "values": {"lowest_optical_vibration_at_Γ_in_cm⁻¹": 12, "highest_vibration_at_Γ_without_the_longitudinal_shift_in_cm⁻¹": 157}, "notes_on_the_results": {"notes": ["Optical vibrations at Γ in cm⁻¹, each with the element that has the largest share of its kinetic energy: 12 (×3, 100% I), 36 (×3, 96% Cs), 40 (×3, 76% Cs), 49 (×3, 100% I), 72 (×3, 96% I), 81 (×3, 85% I), 91 (×2, 100% I), 123 (100% I), 157 (×3, 71% Sn). In a polar crystal these are the transverse frequencies.", "The lowest frequency is too near zero to tell whether the crystal would distort, since for such a vibration a real one under 20 cm⁻¹ can't be told from an imaginary one.", "Each element's frequency in cm⁻¹, if one of its atoms moved in every primitive cell, all in step, with the other atoms held, as a root mean square over sites and directions: Cs 37, Sn 136 and I 72. The root mean square of all the frequencies at Γ, with the three acoustic ones as zero, is 76 cm⁻¹."], "on_the_method": {"caveats": ["The lowest frequency is too near zero to tell whether the crystal would distort, since for such a vibration a real one under 20 cm⁻¹ can't be told from an imaginary one."]}}, "run_times": {"this_calculation": ["VASP, SCAN forces in one displaced cell for Γ phonons, 16 runs (9 atoms): from 1.8 min (5×5×5 k-mesh) to 7.4 min (7×7×7 k-mesh) on 16 vCPUs, summing to 60 min."]}}